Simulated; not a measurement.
{"material": "amorphous SiO₂/largely crystalline HfO₂ with an oxide layer of 50% Ca and 50% Sn", "family": "dipole layers between amorphous silica and largely crystalline hafnia", "design": {"dopant": "Sn", "codopant": "Ca", "share": 50}, "added_cations_1e14_per_cm2": {"Ca": 3.63, "Sn": 3.63}, "method": "Learned potentials made this structure. NEP89 quenched the two films, and PET-MAD relaxed them, and then, with every mass set to 25 u, melted the middle of the stack at 5000 K, held it at 3200 K for 4.5 ps, cooled it to 1400 K in 9 ps and then to 100 K, and relaxed it. r²SCAN at 500 eV (PAW, Γ point, dipole correction) then relaxed it for up to 12 steps, towards 0.12 eV/Å. Atoms tagged 0 stayed where the potentials put them, and those tagged 2 moved as one body. The undoped stacks' and crystalline oxides' values were calculated beforehand in the DFT code, with the same PAW files. A threshold shift is the vacuum step of a blank, which is the same stack with a layer of HfO₂, less this stack's.", "check_against_measurements": "This method missed its check: for six elements, differences between mean shifts were 0.32 V off, where 0.25 was allowed and predicting no change gives 0.44. That supports a large change's direction, and not its size. The other quantities are unchecked. No measured shift was compared for Ca. No measured shift was compared for Sn.", "limits": "There is no silicon channel, gate metal or fixed charge, and the layer was put at the interface by hand. The potentials have no explicit long-range electrostatics. PET-MAD's energies favour large dipoles more than r²SCAN's do, so it probably exaggerates differences between layers. The slab's free faces can set its gap. The melt's height is fixed by an assumed volume for each oxide, which the added thickness mostly repeats.", "note": "This is one small glass. Its step scatters from glass to glass by 0.6 to 1.2 V, depending on the layer, so only the mean of many is a prediction. A state's shares are as the DFT code divides it among the atoms, and another division would give other shares.", "zero_of_the_shifts": "The blank only adds HfO₂ to HfO₂, which should shift nothing, yet its vacuum step lies 0.26 ± 0.05 V from that of the stack with no layer, for an unknown cause. So the zero of these shifts is unsure by about that much, and those from the blank were mostly more negative than the measured ones.", "threshold_shift_of_all_cells_V": {"mean": -0.522, "standard_error": 0.074, "cells": 123, "mean_from_the_stack_with_no_layer": -0.273}, "r2SCAN": {"vacuum_step_hafnia_less_silica_eV": -1.655, "slab_gap_eV": 3.716, "highest_filled_state_shares": {"O": 0.95, "Si": 0.02, "Hf": 0.02, "Sn": 0.01, "Ca": 0.0}, "lowest_empty_state_shares": {"O": 0.59, "Si": 0.03, "Hf": 0.04, "Sn": 0.31, "Ca": 0.02}, "threshold_shift_V": -0.24, "largest_force_left_eV_per_angstrom": 0.097, "dopants": {"Ca": {"effective_coordination_number": 5.39, "oxygen_bond_angstrom": 2.361, "share_of_its_oxygens_on_Si": 0.7, "share_of_its_oxygens_on_Hf": 0.3}, "Sn": {"effective_coordination_number": 5.26, "oxygen_bond_angstrom": 2.049, "share_of_its_oxygens_on_Si": 0.53, "share_of_its_oxygens_on_Hf": 0.42}}, "Si_O_Si_bridges": 40, "oxygens_on_one_Si": 17, "O_O_bonds": 0}, "structure_from_the_learned_potentials": {"cell_angstrom": [10.5, 10.5, 29.0], "elements": "O O O O Si Si O Si Si Si Si O O Si O O O O Si O O O Si O O O Si Si O Si Si Si Si O O O O Si O O O Si O Si O O O O Si O O O O O O Si Si O Si O O O O O Si O O O O Si O O Hf O O O O O O O O O O O O O O Hf O Hf O Hf O O Hf O O O O O Hf Hf O Hf O O O O O Hf O Hf Hf Hf O Hf O Hf O Hf O O O O O O Hf Hf Hf O Hf O O O Hf Hf Hf O O O O Hf Hf O O O O Sn Ca O O O Ca O O O Sn O Sn O Ca O Ca Sn", "tags": "11100110101111110100100100100100010101110111101110000011010011101010010111211112112221122211221212112121222222211222121212121112221211212112111211111111111111111111", "positions_angstrom": [[1.728, 3.16, 10.618], [10.104, 6.814, 12.836], [9.542, 5.316, 15.729], [1.158, 9.436, 7.316], [10.282, 9.322, 8.123], [6.46, 6.095, 12.872], [2.672, 0.7, 10.593], [3.871, 9.848, 6.631], [0.532, 4.856, 16.058], [7.702, 5.45, 6.582], [3.835, 0.222, 9.544], [4.051, 6.983, 10.912], [1.11, 5.763, 10.88], [10.392, 8.504, 13.038], [8.518, 7.71, 18.025], [8.056, 2.416, 12.791], [6.388, 6.367, 6.383], [9.242, 1.156, 10.725], [8.786, 3.986, 8.975], [4.925, 8.612, 6.461], [10.301, 4.4, 9.222], [4.45, 1.598, 8.952], [5.206, 7.167, 7.144], [7.658, 9.584, 10.368], [5.641, 7.363, 8.709], [8.546, 9.056, 5.543], [4.988, 7.062, 16.735], [4.771, 2.083, 7.439], [7.656, 3.997, 5.848], [1.248, 4.509, 9.883], [1.164, 9.407, 5.705], [3.706, 4.853, 8.039], [9.131, 0.048, 5.946], [4.811, 5.0, 9.271], [3.899, 6.18, 7.103], [8.103, 3.537, 10.354], [9.299, 10.493, 7.575], [8.061, 2.168, 11.23], [4.868, 5.901, 13.15], [7.02, 4.854, 13.779], [9.624, 7.906, 7.662], [9.183, 10.035, 10.753], [2.396, 6.354, 13.041], [6.382, 10.314, 11.069], [1.244, 8.356, 12.064], [0.422, 7.996, 5.297], [4.075, 8.398, 13.272], [6.363, 10.152, 12.668], [5.313, 6.383, 10.022], [3.931, 3.467, 7.207], [6.352, 2.299, 7.307], [4.395, 0.877, 6.396], [0.125, 0.099, 5.239], [2.744, 9.601, 5.446], [0.068, 8.657, 14.6], [2.397, 2.004, 11.577], [9.46, 7.758, 6.027], [9.41, 9.508, 12.268], [7.792, 2.586, 6.653], [8.871, 6.288, 5.806], [6.609, 1.44, 10.901], [4.99, 9.923, 10.359], [6.991, 7.48, 13.58], [8.246, 1.367, 5.664], [3.85, 6.993, 12.54], [8.867, 2.793, 7.864], [1.475, 1.784, 12.931], [2.251, 5.004, 8.738], [7.91, 5.144, 8.188], [1.084, 6.712, 12.128], [3.472, 9.816, 8.219], [10.29, 9.431, 9.729], [1.922, 2.494, 18.34], [7.114, 3.0, 16.029], [1.472, 9.493, 23.758], [0.629, 4.112, 17.583], [5.683, 0.677, 17.636], [8.425, 2.482, 20.055], [5.751, 5.977, 19.872], [6.714, 5.995, 23.761], [5.754, 9.535, 19.655], [1.551, 6.09, 16.284], [1.786, 7.742, 21.941], [9.53, 9.498, 23.708], [9.526, 6.002, 23.716], [5.831, 4.312, 17.944], [0.479, 2.617, 19.772], [5.567, 0.745, 23.329], [4.317, 4.252, 21.748], [8.159, 5.998, 22.239], [5.756, 2.462, 19.641], [4.612, 7.737, 19.687], [4.317, 0.745, 21.743], [7.042, 4.247, 21.945], [7.213, 5.97, 18.438], [7.041, 0.746, 21.945], [3.638, 7.268, 17.906], [4.273, 6.005, 23.706], [8.463, 6.04, 20.104], [8.373, 4.256, 18.193], [5.571, 4.246, 23.333], [4.696, 0.751, 19.688], [7.041, 7.747, 21.947], [4.542, 4.237, 19.618], [1.79, 0.745, 21.941], [9.569, 0.746, 21.755], [9.528, 2.496, 23.71], [6.716, 9.497, 23.761], [1.787, 4.249, 21.935], [2.905, 9.494, 22.225], [4.274, 9.498, 23.698], [9.686, 0.766, 19.601], [1.806, 9.653, 18.468], [0.324, 0.744, 23.336], [9.568, 4.249, 21.756], [5.566, 7.746, 23.333], [3.186, 9.363, 20.015], [0.325, 4.245, 23.336], [0.942, 7.853, 18.233], [0.322, 7.744, 23.339], [0.374, 9.576, 19.967], [1.471, 5.991, 23.759], [8.409, 9.501, 19.949], [1.471, 2.498, 23.752], [5.938, 7.715, 18.034], [2.636, 1.996, 16.157], [7.152, 2.57, 18.076], [2.907, 5.996, 22.228], [8.157, 9.497, 22.237], [4.274, 2.497, 23.697], [9.768, 4.222, 19.65], [6.715, 2.496, 23.757], [8.291, 0.813, 18.034], [0.649, 0.792, 18.106], [8.159, 2.496, 22.235], [9.844, 7.8, 19.613], [2.906, 2.498, 22.223], [3.196, 2.525, 20.108], [0.976, 3.841, 14.845], [9.569, 7.743, 21.755], [0.444, 5.884, 19.654], [1.986, 6.001, 18.307], [7.19, 9.53, 17.971], [4.316, 7.745, 21.745], [3.726, 2.55, 12.354], [4.287, 5.764, 16.017], [4.912, 0.36, 14.685], [3.987, 0.481, 16.392], [8.651, 7.424, 15.476], [3.194, 6.048, 20.102], [6.495, 6.157, 11.183], [3.227, 0.834, 18.331], [8.83, 3.569, 14.468], [2.54, 9.616, 16.566], [4.55, 3.248, 14.719], [4.705, 8.339, 15.798], [5.796, 4.505, 15.619], [3.089, 4.223, 18.23], [5.837, 9.062, 14.288], [7.214, 9.254, 15.952], [2.32, 7.943, 15.112], [6.661, 6.259, 16.357], [5.786, 1.963, 13.261], [2.634, 2.805, 14.286]]}, "structure_after_r2SCAN": {"cell_angstrom": [10.5, 10.5, 29.0], "elements": "O O O O Si Si O Si Si Si Si O O Si O O O O Si O O O Si O O O Si Si O Si Si Si Si O O O O Si O O O Si O Si O O O O Si O O O O O O Si Si O Si O O O O O Si O O O O Si O O Hf O O O O O O O O O O O O O O Hf O Hf O Hf O O Hf O O O O O Hf Hf O Hf O O O O O Hf O Hf Hf Hf O Hf O Hf O Hf O O O O O O Hf Hf Hf O Hf O O O Hf Hf Hf O O O O Hf Hf O O O O Sn Ca O O O Ca O O O Sn O Sn O Ca O Ca Sn", "tags": "11100110101111110100100100100100010101110111101110000011010011101010010111211112112221122211221212112121222222211222121212121112221211212112111211111111111111111111", "positions_angstrom": [[1.633, 3.111, 10.528], [10.123, 6.864, 12.791], [9.531, 5.383, 15.504], [1.158, 9.436, 7.316], [10.282, 9.322, 8.123], [6.5, 6.132, 12.748], [2.644, 0.671, 10.547], [3.871, 9.848, 6.631], [0.527, 4.95, 15.816], [7.702, 5.45, 6.582], [3.83, 0.219, 9.524], [4.044, 6.953, 10.827], [1.091, 5.719, 10.889], [10.412, 8.553, 12.962], [8.518, 7.781, 17.77], [8.028, 2.365, 12.728], [6.388, 6.367, 6.383], [9.263, 1.16, 10.664], [8.786, 3.986, 8.975], [4.925, 8.612, 6.461], [10.288, 4.45, 9.161], [4.45, 1.598, 8.952], [5.206, 7.167, 7.144], [7.673, 9.592, 10.264], [5.641, 7.363, 8.709], [8.546, 9.056, 5.543], [4.988, 7.16, 16.52], [4.771, 2.083, 7.439], [7.656, 3.997, 5.848], [1.22, 4.504, 9.846], [1.164, 9.407, 5.705], [3.706, 4.853, 8.039], [9.131, 0.048, 5.946], [4.833, 4.968, 9.244], [3.899, 6.18, 7.103], [8.14, 3.566, 10.372], [9.299, 10.493, 7.575], [8.074, 2.156, 11.166], [4.91, 5.923, 13.048], [7.057, 4.882, 13.629], [9.624, 7.906, 7.662], [9.184, 10.041, 10.695], [2.423, 6.38, 12.973], [6.408, 10.341, 10.958], [1.266, 8.381, 12.002], [0.422, 7.996, 5.297], [4.113, 8.424, 13.124], [6.439, 10.222, 12.557], [5.32, 6.36, 9.97], [3.931, 3.467, 7.207], [6.352, 2.299, 7.307], [4.395, 0.877, 6.396], [0.125, 0.099, 5.239], [2.744, 9.601, 5.446], [0.092, 8.735, 14.516], [2.348, 1.99, 11.484], [9.46, 7.758, 6.027], [9.388, 9.522, 12.212], [7.792, 2.586, 6.653], [8.871, 6.288, 5.806], [6.632, 1.46, 10.756], [4.99, 9.925, 10.333], [7.01, 7.529, 13.428], [8.246, 1.367, 5.664], [3.872, 6.999, 12.446], [8.867, 2.793, 7.864], [1.47, 1.751, 12.852], [2.251, 5.004, 8.738], [7.91, 5.144, 8.188], [1.096, 6.736, 12.079], [3.472, 9.816, 8.219], [10.319, 9.421, 9.724], [1.911, 2.583, 18.081], [7.085, 3.065, 15.822], [1.466, 9.584, 23.498], [0.617, 4.175, 17.316], [5.659, 0.741, 17.397], [8.412, 2.572, 19.801], [5.741, 6.06, 19.632], [6.708, 6.086, 23.5], [5.749, 9.63, 19.423], [1.532, 6.188, 16.055], [1.78, 7.834, 21.681], [9.524, 9.589, 23.448], [9.52, 6.094, 23.455], [5.81, 4.402, 17.696], [0.466, 2.701, 19.52], [5.561, 0.837, 23.069], [4.311, 4.344, 21.488], [8.153, 6.09, 21.979], [5.739, 2.549, 19.386], [4.609, 7.828, 19.446], [4.31, 0.837, 21.483], [7.036, 4.339, 21.685], [7.207, 6.052, 18.204], [7.035, 0.838, 21.684], [3.629, 7.37, 17.675], [4.266, 6.096, 23.446], [8.458, 6.136, 19.85], [8.357, 4.339, 17.947], [5.564, 4.338, 23.072], [4.681, 0.837, 19.442], [7.034, 7.838, 21.687], [4.526, 4.323, 19.363], [1.784, 0.837, 21.681], [9.563, 0.838, 21.494], [9.522, 2.588, 23.45], [6.709, 9.588, 23.501], [1.781, 4.34, 21.675], [2.898, 9.586, 21.965], [4.267, 9.589, 23.438], [9.683, 0.859, 19.344], [1.787, 9.743, 18.236], [0.318, 0.836, 23.076], [9.562, 4.34, 21.496], [5.56, 7.837, 23.073], [3.181, 9.457, 19.769], [0.319, 4.337, 23.076], [0.932, 7.94, 18.002], [0.316, 7.835, 23.079], [0.36, 9.669, 19.728], [1.465, 6.083, 23.499], [8.399, 9.576, 19.683], [1.465, 2.59, 23.492], [5.939, 7.801, 17.82], [2.61, 2.063, 15.959], [7.14, 2.646, 17.84], [2.901, 6.088, 21.967], [8.151, 9.588, 21.977], [4.268, 2.589, 23.437], [9.759, 4.302, 19.395], [6.709, 2.588, 23.496], [8.274, 0.896, 17.8], [0.63, 0.875, 17.858], [8.153, 2.588, 21.975], [9.837, 7.881, 19.356], [2.9, 2.589, 21.963], [3.187, 2.615, 19.848], [0.987, 3.963, 14.591], [9.563, 7.835, 21.495], [0.434, 5.957, 19.396], [1.98, 6.096, 18.07], [7.182, 9.614, 17.748], [4.31, 7.836, 21.485], [3.673, 2.624, 12.21], [4.278, 5.878, 15.798], [4.878, 0.425, 14.47], [3.961, 0.539, 16.167], [8.676, 7.493, 15.299], [3.182, 6.144, 19.849], [6.532, 6.164, 11.079], [3.21, 0.913, 18.095], [8.841, 3.575, 14.323], [2.504, 9.707, 16.334], [4.528, 3.324, 14.569], [4.709, 8.474, 15.634], [5.782, 4.597, 15.414], [3.074, 4.317, 17.98], [5.862, 9.13, 14.122], [7.23, 9.338, 15.734], [2.351, 8.028, 14.921], [6.645, 6.354, 16.136], [5.758, 2.037, 13.112], [2.623, 2.881, 14.11]]}, "run_times": ["melt and quench of 2 cells with the learned potential PET-MAD, 64 runs (164 atoms): 2,916 to 5,098 s each on 4 vCPUs (AMD EPYC, Intel Xeon).", "r²SCAN relaxation, 128 runs (164 atoms): 119 to 1,020 s each on 16 vCPUs (AMD EPYC, Intel Xeon).", "HSE06 single point, 2 runs (164 atoms): 821 to 843 s each on 16 vCPUs (Intel Xeon)."]}